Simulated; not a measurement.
{"material": "amorphous SiO₂/largely crystalline HfO₂ with an oxide layer of 75% P and 25% La", "family": "dipole layers between amorphous silica and largely crystalline hafnia", "design": {"dopant": "La", "codopant": "P", "share": 75}, "added_cations_1e14_per_cm2": {"La": 1.81, "P": 5.44}, "method": "Learned potentials made this structure. NEP89 quenched the two films, and PET-MAD relaxed them, and then, with every mass set to 25 u, melted the middle of the stack at 5000 K, held it at 3200 K for 4.5 ps, cooled it to 1400 K in 9 ps and then to 100 K, and relaxed it. r²SCAN at 500 eV (PAW, Γ point, dipole correction) then relaxed it for up to 12 steps, towards 0.12 eV/Å. Atoms tagged 0 stayed where the potentials put them, and those tagged 2 moved as one body. The undoped stacks' and crystalline oxides' values were calculated beforehand in the DFT code, with the same PAW files. A threshold shift is the vacuum step of a blank, which is the same stack with a layer of HfO₂, less this stack's. In trials with P alone, no chain of bonds joined the silica to the hafnia in 3 of 16 cells. The shift of such a cell is that of two separate faces with the oxide between them, and not of a bonded gate stack.", "check_against_measurements": "This method missed its check: for six elements, differences between mean shifts were 0.32 V off, where 0.25 was allowed and predicting no change gives 0.44. That supports a large change's direction, and not its size. The other quantities are unchecked. No measured shift was compared for P.", "limits": "There is no silicon channel, gate metal or fixed charge, and the layer was put at the interface by hand. The potentials have no explicit long-range electrostatics. PET-MAD's energies favour large dipoles more than r²SCAN's do, so it probably exaggerates differences between layers. The slab's free faces can set its gap. The melt's height is fixed by an assumed volume for each oxide, which the added thickness mostly repeats.", "note": "This is one small glass. Its step scatters from glass to glass by 0.6 to 1.2 V, depending on the layer, so only the mean of many is a prediction. A state's shares are as the DFT code divides it among the atoms, and another division would give other shares.", "zero_of_the_shifts": "The blank only adds HfO₂ to HfO₂, which should shift nothing, yet its vacuum step lies 0.26 ± 0.05 V from that of the stack with no layer, for an unknown cause. So the zero of these shifts is unsure by about that much, and those from the blank were mostly more negative than the measured ones.", "threshold_shift_of_all_cells_V": {"mean": -0.51, "standard_error": 0.103, "cells": 127, "mean_from_the_stack_with_no_layer": -0.246}, "r2SCAN": {"vacuum_step_hafnia_less_silica_eV": -0.195, "slab_gap_eV": 3.686, "highest_filled_state_shares": {"Si": 0.0, "O": 0.95, "Hf": 0.05, "P": 0.0, "La": 0.0}, "lowest_empty_state_shares": {"Si": 0.0, "O": 0.42, "Hf": 0.58, "P": 0.0, "La": 0.0}, "threshold_shift_V": -1.345, "largest_force_left_eV_per_angstrom": 0.113, "dopants": {"La": {"effective_coordination_number": 5.42, "oxygen_bond_angstrom": 2.441, "share_of_its_oxygens_on_Si": 0.18, "share_of_its_oxygens_on_Hf": 0.45}, "P": {"effective_coordination_number": 3.92, "oxygen_bond_angstrom": 1.538, "share_of_its_oxygens_on_Si": 0.38, "share_of_its_oxygens_on_Hf": 0.46}}, "Si_O_Si_bridges": 41, "oxygens_on_one_Si": 14, "O_O_bonds": 0}, "structure_from_the_learned_potentials": {"cell_angstrom": [10.5, 10.5, 31.0], "elements": "Si O Si O O O O Si Si Si O Si Si O O O O O Si O O O Si Si O O Si O O Si Si O Si O O O O O Si O O Si O O O O O Si Si O O O O Si Si O O O O O O Si Si O O O O Si O Si O O O Hf Hf O Hf Hf O Hf Hf O O O O O O O O O Hf Hf Hf O O O O O O O Hf Hf Hf Hf O O O O Hf O O O Hf O O Hf O O O O O Hf O O O O O Hf O O O O Hf O Hf Hf Hf Hf O O O O O Hf O P O O O O O P P O O O O La O O O O P O La P O O P O", "tags": "11111001000011011001110101010110000100111000010100101100000111001011101122211121121121111122211112121112121211111212221211212212111211111211122111111111111111111111111111", "positions_angstrom": [[7.47, 5.652, 10.101], [2.174, 8.803, 12.889], [1.604, 4.059, 10.899], [3.34, 0.906, 12.373], [7.101, 0.199, 10.04], [4.228, 0.771, 6.337], [3.615, 0.023, 8.692], [10.363, 6.343, 10.486], [8.544, 1.323, 6.453], [1.654, 8.799, 6.957], [7.317, 7.693, 6.434], [6.32, 3.353, 6.489], [0.6, 1.805, 16.954], [7.38, 4.011, 10.009], [10.498, 6.438, 8.878], [7.614, 1.046, 15.338], [8.776, 6.344, 10.735], [3.289, 8.769, 6.788], [4.272, 9.977, 7.307], [6.383, 6.17, 11.221], [0.571, 0.411, 12.52], [8.371, 5.958, 13.832], [1.027, 1.058, 6.168], [5.971, 3.274, 9.485], [3.034, 5.487, 8.354], [5.2, 2.261, 10.496], [7.544, 6.204, 7.077], [0.787, 7.493, 11.203], [8.376, 9.32, 8.317], [4.802, 1.864, 12.057], [8.817, 1.917, 14.784], [3.107, 3.1, 7.463], [0.102, 6.146, 7.299], [7.594, 2.522, 5.904], [7.888, 10.376, 6.037], [9.026, 1.661, 13.142], [9.104, 5.886, 6.77], [1.35, 9.315, 8.499], [1.794, 1.224, 11.847], [9.577, 0.525, 10.444], [0.314, 4.954, 11.169], [2.081, 4.222, 7.998], [1.308, 1.248, 7.774], [0.946, 4.78, 6.991], [2.177, 1.953, 5.39], [1.645, 2.84, 11.952], [8.712, 1.345, 8.098], [6.782, 10.091, 11.51], [7.343, 9.203, 7.037], [6.665, 4.953, 6.497], [4.687, 3.163, 12.931], [1.139, 9.95, 5.91], [5.816, 0.598, 12.338], [3.845, 5.547, 9.731], [8.544, 0.18, 9.221], [5.803, 9.532, 7.429], [6.145, 2.661, 7.968], [0.892, 7.412, 6.649], [7.179, 6.339, 8.656], [8.573, 3.482, 15.024], [1.468, 3.594, 9.358], [9.464, 0.49, 12.117], [2.012, 0.276, 8.885], [4.918, 3.121, 5.652], [2.979, 4.955, 10.976], [10.025, 1.533, 5.808], [1.79, 0.852, 10.312], [9.16, 7.255, 14.3], [5.082, 4.612, 9.412], [3.613, 2.255, 6.163], [4.376, 7.069, 10.104], [8.228, 9.879, 12.238], [2.07, 9.589, 23.761], [9.076, 7.917, 24.891], [0.337, 5.481, 23.283], [0.258, 6.127, 21.385], [9.098, 2.581, 22.756], [10.026, 7.314, 17.504], [9.086, 4.491, 23.788], [6.977, 8.949, 18.206], [5.482, 7.59, 21.085], [7.327, 6.672, 25.019], [5.984, 4.29, 19.443], [7.518, 1.06, 22.511], [5.574, 1.525, 24.465], [0.879, 5.29, 17.997], [7.44, 6.125, 21.275], [10.188, 1.996, 18.316], [3.67, 8.441, 21.324], [8.397, 9.322, 19.695], [3.817, 0.19, 24.298], [7.318, 0.189, 24.31], [5.574, 7.926, 24.884], [0.263, 8.874, 21.328], [3.349, 0.807, 22.45], [9.392, 6.664, 19.375], [7.271, 8.766, 21.796], [3.829, 9.112, 25.601], [10.004, 6.856, 15.605], [9.077, 1.521, 24.481], [9.099, 7.863, 21.117], [4.078, 3.998, 19.885], [7.467, 5.501, 19.227], [3.837, 5.484, 23.281], [4.196, 2.279, 18.719], [2.076, 1.525, 24.463], [3.915, 3.377, 22.116], [2.065, 7.018, 23.084], [4.269, 0.476, 19.459], [2.413, 0.279, 20.093], [8.704, 8.633, 17.269], [6.348, 0.363, 18.356], [2.042, 2.536, 22.632], [5.587, 4.498, 23.778], [2.046, 3.707, 20.368], [0.316, 0.187, 24.308], [5.567, 7.018, 23.079], [3.826, 6.67, 25.022], [5.518, 1.405, 20.955], [0.322, 9.107, 25.61], [4.295, 5.755, 21.192], [7.151, 0.045, 20.728], [7.316, 9.11, 25.61], [3.284, 4.756, 18.145], [2.086, 4.495, 23.78], [0.327, 6.666, 25.028], [7.375, 3.55, 22.254], [7.342, 5.482, 23.281], [0.216, 3.63, 22.06], [6.345, 7.179, 19.118], [8.549, 1.628, 20.171], [5.576, 9.59, 23.749], [3.687, 9.898, 14.121], [8.058, 5.704, 17.268], [0.436, 4.755, 20.065], [7.512, 5.044, 15.462], [5.694, 2.545, 22.659], [2.073, 7.921, 24.89], [3.517, 9.729, 17.867], [1.77, 6.34, 13.298], [0.39, 1.165, 22.502], [9.08, 7.014, 23.083], [9.07, 9.585, 23.764], [2.115, 9.548, 21.565], [5.466, 8.942, 14.041], [1.226, 7.619, 12.765], [5.958, 8.653, 11.263], [9.138, 3.913, 19.564], [4.526, 6.971, 12.606], [5.759, 4.115, 15.508], [2.53, 9.22, 15.632], [2.077, 4.598, 17.228], [2.215, 9.572, 17.106], [1.243, 8.513, 17.645], [6.035, 6.68, 14.998], [2.383, 5.15, 15.868], [10.265, 1.65, 15.599], [4.074, 5.08, 14.148], [7.894, 8.355, 14.574], [1.64, 3.084, 17.035], [1.486, 0.464, 17.135], [4.181, 0.9, 15.093], [8.822, 2.482, 18.938], [6.122, 8.77, 16.365], [5.839, 1.857, 16.526], [6.396, 8.172, 15.001], [10.275, 7.997, 13.334], [7.801, 2.69, 17.888], [5.295, 7.256, 11.379], [5.588, 9.382, 20.018]]}, "structure_after_r2SCAN": {"cell_angstrom": [10.5, 10.5, 31.0], "elements": "Si O Si O O O O Si Si Si O Si Si O O O O O Si O O O Si Si O O Si O O Si Si O Si O O O O O Si O O Si O O O O O Si Si O O O O Si Si O O O O O O Si Si O O O O Si O Si O O O Hf Hf O Hf Hf O Hf Hf O O O O O O O O O Hf Hf Hf O O O O O O O Hf Hf Hf Hf O O O O Hf O O O Hf O O Hf O O O O O Hf O O O O O Hf O O O O Hf O Hf Hf Hf Hf O O O O O Hf O P O O O O O P P O O O O La O O O O P O La P O O P O", "tags": "11111001000011011001110101010110000100111000010100101100000111001011101122211121121121111122211112121112121211111212221211212212111211111211122111111111111111111111111111", "positions_angstrom": [[7.468, 5.661, 10.111], [2.204, 8.854, 12.761], [1.605, 4.067, 10.9], [3.355, 0.906, 12.332], [7.11, 0.239, 10.03], [4.228, 0.771, 6.337], [3.615, 0.023, 8.692], [10.363, 6.346, 10.483], [8.544, 1.323, 6.453], [1.654, 8.799, 6.957], [7.317, 7.693, 6.434], [6.32, 3.353, 6.489], [0.639, 1.603, 16.837], [7.375, 4.018, 10.019], [10.498, 6.438, 8.878], [7.597, 0.986, 15.222], [8.775, 6.358, 10.728], [3.289, 8.769, 6.788], [4.272, 9.977, 7.307], [6.367, 6.195, 11.212], [0.582, 0.401, 12.501], [8.462, 5.91, 13.685], [1.027, 1.058, 6.168], [5.974, 3.279, 9.486], [3.034, 5.487, 8.354], [5.196, 2.249, 10.466], [7.544, 6.204, 7.077], [0.8, 7.506, 11.148], [8.376, 9.32, 8.317], [4.802, 1.853, 12.028], [8.825, 1.843, 14.709], [3.107, 3.1, 7.463], [0.102, 6.146, 7.299], [7.594, 2.522, 5.904], [7.888, 10.376, 6.037], [9.011, 1.638, 13.056], [9.104, 5.886, 6.77], [1.35, 9.315, 8.499], [1.803, 1.222, 11.84], [9.608, 0.484, 10.415], [0.313, 4.959, 11.167], [2.081, 4.222, 7.998], [1.308, 1.248, 7.774], [0.946, 4.78, 6.991], [2.177, 1.953, 5.39], [1.646, 2.838, 11.938], [8.712, 1.345, 8.098], [6.794, 10.094, 11.49], [7.343, 9.203, 7.037], [6.665, 4.953, 6.497], [4.685, 3.163, 12.876], [1.139, 9.95, 5.91], [5.82, 0.593, 12.312], [3.848, 5.549, 9.724], [8.544, 0.18, 9.221], [5.803, 9.532, 7.429], [6.145, 2.661, 7.968], [0.892, 7.412, 6.649], [7.179, 6.339, 8.656], [8.641, 3.415, 14.949], [1.47, 3.599, 9.356], [9.482, 0.449, 12.081], [2.012, 0.276, 8.885], [4.918, 3.121, 5.652], [2.986, 4.957, 10.969], [10.025, 1.533, 5.808], [1.79, 0.869, 10.3], [9.249, 7.19, 14.208], [5.085, 4.614, 9.401], [3.613, 2.255, 6.163], [4.382, 7.077, 10.054], [8.242, 9.836, 12.188], [2.133, 9.315, 23.628], [9.139, 7.643, 24.758], [0.4, 5.207, 23.15], [0.316, 5.881, 21.264], [9.16, 2.317, 22.626], [10.065, 7.119, 17.389], [9.148, 4.217, 23.655], [7.037, 8.756, 18.108], [5.541, 7.361, 20.962], [7.389, 6.398, 24.886], [6.034, 4.08, 19.233], [7.575, 0.812, 22.393], [5.637, 1.251, 24.332], [0.93, 5.062, 17.878], [7.505, 5.866, 21.132], [10.27, 1.776, 18.227], [3.734, 8.218, 21.201], [8.46, 9.095, 19.59], [3.88, -0.084, 24.165], [7.381, -0.085, 24.176], [5.636, 7.652, 24.751], [0.315, 8.624, 21.227], [3.411, 0.542, 22.322], [9.459, 6.444, 19.257], [7.311, 8.524, 21.679], [3.891, 8.838, 25.468], [10.114, 6.732, 15.474], [9.139, 1.247, 24.348], [9.156, 7.618, 21.003], [4.136, 3.776, 19.752], [7.522, 5.295, 19.093], [3.899, 5.21, 23.148], [4.249, 2.041, 18.621], [2.138, 1.251, 24.33], [3.972, 3.118, 21.983], [2.128, 6.744, 22.951], [4.314, 0.235, 19.364], [2.458, 0.057, 19.985], [8.767, 8.446, 17.154], [6.413, 0.162, 18.249], [2.107, 2.268, 22.513], [5.65, 4.224, 23.645], [2.114, 3.515, 20.212], [0.378, -0.087, 24.175], [5.63, 6.744, 22.946], [3.889, 6.396, 24.889], [5.575, 1.166, 20.839], [0.385, 8.833, 25.476], [4.373, 5.507, 21.06], [7.21, -0.18, 20.616], [7.378, 8.836, 25.477], [3.35, 4.521, 17.991], [2.148, 4.221, 23.647], [0.39, 6.392, 24.895], [7.436, 3.291, 22.121], [7.404, 5.208, 23.148], [0.28, 3.364, 21.905], [6.402, 6.966, 18.996], [8.612, 1.409, 20.066], [5.638, 9.316, 23.616], [3.77, 9.824, 14.023], [8.141, 5.567, 17.129], [0.485, 4.522, 19.942], [7.574, 4.979, 15.314], [5.757, 2.289, 22.545], [2.135, 7.647, 24.757], [3.557, 9.552, 17.736], [1.826, 6.392, 13.24], [0.458, 0.899, 22.378], [9.142, 6.74, 22.95], [9.133, 9.311, 23.631], [2.165, 9.307, 21.446], [5.606, 8.945, 13.947], [1.27, 7.656, 12.697], [5.957, 8.68, 11.172], [9.18, 3.694, 19.436], [4.496, 7.06, 12.555], [5.818, 4.063, 15.419], [2.636, 9.024, 15.49], [2.118, 4.378, 17.106], [2.271, 9.37, 16.958], [1.313, 8.303, 17.494], [6.104, 6.608, 14.79], [2.395, 4.941, 15.744], [10.266, 1.51, 15.5], [4.122, 5.07, 14.124], [7.985, 8.279, 14.513], [1.698, 2.862, 16.904], [1.504, 0.242, 16.944], [4.195, 0.803, 15.03], [8.894, 2.256, 18.831], [6.158, 8.584, 16.277], [5.866, 1.776, 16.51], [6.48, 8.095, 14.885], [10.33, 8.036, 13.281], [7.888, 2.451, 17.766], [5.285, 7.294, 11.334], [5.654, 9.158, 19.881]]}, "run_times": ["melt and quench of 2 cells with the learned potential PET-MAD, 64 runs (170 atoms): 2,454 to 5,757 s each on 4 vCPUs (AMD EPYC, Intel Xeon).", "r²SCAN relaxation, 128 runs (170 atoms): 108 to 1,222 s each on 16 vCPUs (AMD EPYC, Intel Xeon).", "HSE06 single point, 4 runs (170 atoms): 408 to 921 s each on 16 vCPUs (AMD EPYC, Intel Xeon)."]}